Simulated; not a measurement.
{"formula": "Li8Ta2O9", "space_group": "P-1", "property": "relaxed structure and formation energy", "method": {"name": "r²SCAN", "program": "dft", "known_error": "On oxides and halides in our tests, it missed measured formation enthalpies by 0.07 eV per atom and volumes by 1% on average. Its competing phases and elements may have used any of our builds. Put on one zero, their energies agreed within 0.13 meV per atom in nine of ten, but about one magnetic run in fifty ended in another state."}, "notes": ["A learned potential took the relaxation's first steps, and DFT finished it. No distortion of lower symmetry was looked for, except any that an order of spins or orbitals brings, so the crystal may be unstable against one.", "The values with spin–orbit coupling rest on a further run, with no atom moved. All the others leave it out.", "The hull is built from a list of measured and predicted phases of these elements, in the same method. Most of those were relaxed by a learned potential and then loosely by DFT, which in a few left the potential's cell as it was.", "In our tests the cohesive energies of 22 transition metals missed by 0.4 eV per atom on average, and a compound carries its elements' errors in proportion.", "A label such as Li1 counts that element's sites, in the structure's order.", "The formation energy is relative to bcc Li, bcc Ta and O₂ molecules.", "Our list of phases has no other structure of this formula, so none was compared.", "In a wide-gap oxide of Ti, V, Nb, Ta, Mo or W, the gap in r²SCAN is typically 0 to 15% below the measured edge of absorption, by our tests."], "structure": {"cell": {"a": 5.846, "b": 8.753, "c": 15.172, "alpha": 87.21, "beta": 79.21, "gamma": 70.63}, "sites": [["Li", "2i", 0.0259, 0.1259, 0.0415], ["Li", "2i", 0.0695, 0.6217, 0.4637], ["Li", "2i", 0.0909, 0.878, 0.7354], ["Li", "2i", 0.0976, 0.4095, 0.1404], ["Li", "2i", 0.1726, 0.6242, 0.237], ["Li", "2i", 0.1753, 0.8704, 0.5369], ["Li", "2i", 0.2061, 0.3729, 0.9603], ["Li", "2i", 0.242, 0.9095, 0.3479], ["Li", "2i", 0.287, 0.6269, 0.0493], ["Li", "2i", 0.2897, 0.3757, 0.764], ["Li", "2i", 0.3292, 0.1295, 0.4459], ["Li", "2i", 0.3716, 0.8388, 0.1587], ["Li", "2i", 0.4188, 0.379, 0.5219], ["Li", "2i", 0.4405, 0.877, 0.9794], ["Li", "2i", 0.4481, 0.1237, 0.2623], ["Li", "2i", 0.4727, 0.6602, 0.6468], ["Ta", "2i", 0.0077, 0.375, 0.3487], ["Ta", "2i", 0.1403, 0.1231, 0.8558], ["Ta", "2i", 0.2427, 0.129, 0.6391], ["Ta", "2i", 0.391, 0.6254, 0.8543], ["O", "2i", 0.0223, 0.355, 0.857], ["O", "2i", 0.0361, 0.1384, 0.5549], ["O", "2i", 0.0408, 0.874, 0.2524], ["O", "2i", 0.1021, 0.3766, 0.6591], ["O", "2i", 0.1005, 0.6351, 0.9401], ["O", "2i", 0.1304, 0.1434, 0.3433], ["O", "2i", 0.1459, 0.8889, 0.0632], ["O", "2i", 0.194, 0.6238, 0.7496], ["O", "2i", 0.205, 0.3852, 0.4359], ["O", "2i", 0.2641, 0.8733, 0.8414], ["O", "2i", 0.277, 0.6128, 0.5605], ["O", "2i", 0.3088, 0.3724, 0.247], ["O", "2i", 0.3413, 0.1117, 0.9426], ["O", "2i", 0.3591, 0.8968, 0.6425], ["O", "2i", 0.4217, 0.1255, 0.7501], ["O", "2i", 0.4231, 0.3627, 0.0569], ["O", "2i", 0.4753, 0.8556, 0.441], ["O", "2i", 0.4886, 0.6056, 0.1559]], "relaxed_in": "r²SCAN", "before_relaxation": {"source": "a guess, made by putting other elements into another crystal's structure, and relaxing or resizing it with learned potentials", "space_group": "P-1", "cell": {"a": 5.862, "b": 8.774, "c": 15.187, "alpha": 87.18, "beta": 79.2, "gamma": 70.63}, "sites": [["Li", "2i", 0.0233, 0.1257, 0.0419], ["Li", "2i", 0.069, 0.6213, 0.4626], ["Li", "2i", 0.0912, 0.878, 0.7347], ["Li", "2i", 0.0986, 0.408, 0.1398], ["Li", "2i", 0.1733, 0.6238, 0.2367], ["Li", "2i", 0.181, 0.8679, 0.536], ["Li", "2i", 0.2093, 0.376, 0.9573], ["Li", "2i", 0.2385, 0.9092, 0.3509], ["Li", "2i", 0.284, 0.6252, 0.0488], ["Li", "2i", 0.2892, 0.3765, 0.7637], ["Li", "2i", 0.326, 0.1338, 0.4462], ["Li", "2i", 0.3728, 0.8395, 0.157], ["Li", "2i", 0.4149, 0.3802, 0.5238], ["Li", "2i", 0.4402, 0.8769, 0.9788], ["Li", "2i", 0.4477, 0.1234, 0.2626], ["Li", "2i", 0.475, 0.6596, 0.6465], ["Ta", "2i", 0.0069, 0.3749, 0.3491], ["Ta", "2i", 0.1398, 0.1241, 0.8559], ["Ta", "2i", 0.2438, 0.1285, 0.6391], ["Ta", "2i", 0.3916, 0.6258, 0.8539], ["O", "2i", 0.022, 0.3559, 0.8568], ["O", "2i", 0.0357, 0.1385, 0.5551], ["O", "2i", 0.0398, 0.8738, 0.2524], ["O", "2i", 0.1015, 0.3769, 0.6585], ["O", "2i", 0.1017, 0.6347, 0.9403], ["O", "2i", 0.1302, 0.1434, 0.3436], ["O", "2i", 0.1455, 0.8885, 0.0626], ["O", "2i", 0.193, 0.6236, 0.7496], ["O", "2i", 0.2041, 0.3851, 0.4364], ["O", "2i", 0.2616, 0.8738, 0.8416], ["O", "2i", 0.2773, 0.6129, 0.5605], ["O", "2i", 0.3097, 0.3721, 0.2472], ["O", "2i", 0.3452, 0.1108, 0.9411], ["O", "2i", 0.3601, 0.8965, 0.6423], ["O", "2i", 0.4202, 0.1257, 0.7501], ["O", "2i", 0.4235, 0.3621, 0.0569], ["O", "2i", 0.4765, 0.8534, 0.4408], ["O", "2i", 0.4898, 0.6052, 0.1555]]}}, "values": {"formation_energy_eV_per_atom": -2.616, "energy_above_hull_meV_per_atom": 0, "cohesive_energy_eV_per_atom": 5.46, "band_gap_eV": 4.51, "gap_is_direct": false, "least_direct_gap_eV": 4.52, "density_g_per_cm3": 5.18, "volume_Å3_per_atom": 9.47, "magnetic_order": "none", "formation_energy_with_spin_orbit_eV_per_atom": -2.615, "band_gap_with_spin_orbit_eV": 4.48, "least_direct_gap_with_spin_orbit_eV": 4.48, "dimensions_of_bonding": 3, "is_polar": false, "nearest_neighbours_Å": {"Ta–O": 1.9, "Li–O": 1.91}, "neighbours": {"Li1, Li2, Li4, Li8 and Li12": "5 O at 1.93 to 2.27 Å [LiO₅ square pyramid]", "Li3, Li5, Li10 and Li15": "5 O at 1.95 to 2.12 Å [LiO₅ square pyramid]", "Li6, Li7 and Li11": "6 O at 2.00 to 2.33 Å [LiO₆ octahedron, uneven bonds, angles 78 to 99°]", "Li9": "6 O at 2.05 to 2.19 Å [LiO₆ octahedron, angles 82 to 96°]", "Li13 and Li14": "5 O (4 at 1.91 to 2.04 and 1 at 2.51 to 2.52 Å) [distorted LiO₅ square pyramid]", "Li16": "5 O at 1.96 to 2.19 Å [LiO₅ square pyramid]", "Ta1, Ta2, Ta3 and Ta4": "6 O at 1.90 to 2.14 Å [TaO₆ octahedron, uneven bonds, angles 79 to 99°]", "O1, O2, O5, O6, O7, O9, O11, O13, O14, O16 and O18": "1 Ta at 1.90 to 1.93 Å and 5 Li at 1.91 to 2.33 Å", "O3 and O15": "4 Li at 2.05 to 2.17 Å and 2 Ta at 2.08 to 2.14 Å", "O4": "4 Li at 2.03 to 2.52 Å and 2 Ta at 2.06 Å", "O8 and O12": "2 Ta at 2.06 to 2.13 Å and 4 Li at 2.07 to 2.24 Å", "O10": "4 Li (3 at 2.05 to 2.21 and 1 at 2.51 Å) and 2 Ta at 2.06 and 2.07 Å", "O17": "1 Ta at 1.90 Å and 5 Li at 2.02 to 2.26 Å"}, "shortest_distances_of_other_pairs_Å": {"Li–Li": 2.53, "Li–Ta": 2.77, "Ta–Ta": 3.23}, "lowest_mixture_of_other_formulas": [{"formula": "Li5TaO5", "space_group": "C2/m", "share_of_atoms": 0.579, "formation_energy_eV_per_atom": -2.526, "structure_is_from": "the Materials Project"}, {"formula": "Li3TaO4", "space_group": "C2/c", "share_of_atoms": 0.421, "formation_energy_eV_per_atom": -2.71, "structure_is_from": "the Materials Project"}], "energy_above_that_mixture_meV_per_atom": -13}, "notes_on_the_results": {"notes": ["Through its 5 to 6 O, each Li shares edges with 4 to 10 Li and 2 to 4 Ta, and corners with 4 to 9 Li (Li–O–Li 97 to 179°) and 0 to 3 Ta. Through their 6 O, Ta1 and Ta4 each share edges with 12 Li, and corners with 3 Li and 3 Ta (Ta–O–Ta 168 to 179°). Through their 6 O, Ta2 and Ta3 each share edges with 11 Li and 1 Ta, and corners with 5 Li and 1 Ta (Ta–O–Ta 168°).", "The relaxed crystal is itself among the listed phases, one built by analogy with a form of Li₈Nb₂O₉.", "No moments survive from a start with parallel spins.", "The band gap is indirect, from the zone-boundary point k = (0, 0.5, −0.5) to Γ. The least direct gap lies at Γ. Here k is in the reciprocal axes of the conventional cell."]}, "run_times": {"relaxation_and_ground_state": ["The learned potential PET-MAD, first guess at the structure, which DFT may not use (76 atoms): 33 s on 4 vCPUs (AMD EPYC).", "r²SCAN single point, 3 runs (76 atoms): from 12 s (12 k-points) to 40 s (72 k-points) on 16 vCPUs (AMD EPYC), summing to 84 s.", "r²SCAN relaxation (76 atoms, 16 k-points, 5 steps): 22 s on 16 vCPUs (AMD EPYC).", "r²SCAN single point with band energies, 2 runs (76 atoms, 16 k-points): 44 s (bands at 62 k-points) and 59 s (bands at 76 k-points) on 16 vCPUs (AMD EPYC).", "r²SCAN+SOC single point with band energies (76 atoms, 12 k-points, bands at 12 k-points): 64 s on 16 vCPUs (AMD EPYC).", "Together these used 75 vCPU-minutes."]}}